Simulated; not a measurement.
{"what": "Modifying a surface, as before an etch: added I, on bare Ru(10-10)", "coverage": "4 I atoms in the cell, which is 4.4 per nm², or 1/2 for each (1×1) cell of the unreconstructed face", "series": "The coverage changes, through 1, 2, 4, 6, 8 and 12 in the cell.", "method": "Plane-wave PAW DFT in our DFT code, with a smooth cutoff centred on 570 eV, a shifted 3×4 mesh, a dipole correction, and Gaussian smearing of 0.2 eV, extrapolated to zero. Slabs and gases were relaxed in r²SCAN+rVV10. RPBE and rev-vdW-DF2 are single points on the r²SCAN+rVV10 structures and lattice, and of those only rev-vdW-DF2 has dispersion. The cell keeps the untreated lattice, so a modified layer can be strained. Energies have no zero-point, thermal or spin–orbit terms, and none is a barrier. Each slab's energy had a search for lower electronic states, spin-polarised ones included. Each gas is the lowest of a few shapes, in each functional's own lowest spin, which needn't be the measured ground state.", "starting_surface": "Ru₆₄, over 91.7 Å². The slab was cut from the bulk crystal, with 8 atomic layers. The lowest 2 are held at the bulk's places.", "search": "Basin hopping with short anneals, on the learned potentials PET-MAD-XS and PET-MAD-S (1.6), which have no spin, tried 9,129 structures, with the added atoms on the surface, in its bonds and beneath it. The lowest structures with other added elements were also tried here, first on a learned potential. The surface's own atoms could move, but none was added or lost. A structure didn't count if a molecule had come off, if two like added atoms had bonded, if one lay among the held atoms, or if it stood over 6 Å above the starting top. DFT calculated 16 of them and relaxed 7, with PET-MAD-S choosing the optimiser's steps. The lowest in this cell needn't be the real surface's form, nor one that it can reach.", "known_errors": "This kind's check against measurements passed for structures, and missed for energies and levels. In r²SCAN+rVV10, 25 bond lengths of adatoms on metals, Si and Ge were off by a mean 1.3% (0.03 Å), and the commonest site was right in all 30 layers, though for I on Ni(100) the lowest structure was a rebuilt one, and not the measured overlayer. It overbound H, O, Cl and I on metals by a mean 12% of the bond to the free atom (0.41 eV in 14 cases, against a mark of 8%), and by 28% in the four with a halogen. On those 14, rev-vdW-DF2 erred by 12% and RPBE by 5%. They take the lowest calculated coverage, which can be below the measured one. In r²SCAN+rVV10, eight changes of a work function, ionisation energy or electron affinity were off by a mean 38% (0.51 eV, against a mark of 25%), and 11 of 12 measured signs were right. The largest error was 87% (2.6 eV), for O on diamond, where the search found a rebuilt layer that the real surface needn't have. Against nine measured enthalpies of reactions among main-group gases, the bare electronic energies were off by a mean 2% (0.16 eV) in r²SCAN+rVV10, 8% in RPBE, 5% in rev-vdW-DF2 and 2% in HSE06. Against four of tungsten's fluorides, which also lack spin–orbit coupling, r²SCAN+rVV10 overbound by a mean 7% (0.9 eV). Removal energies haven't been checked against measurements, and aren't etch rates. They can jump by several eV between coverages, with how well the hole heals. Of about 1,600 whose remaining atoms another calculation also reached, a fifth were over 10% lower with the rest in its lowest known form. RPBE's removal energies can be far below the others'. In one test each on Si, TiN and HfO₂, relaxing the slabs in RPBE at its own volume raised them by 1, 5 and 19% (up to 0.65 eV), which closed under a fifth of that difference. A second search, twice as hard and from another seed, ended over 0.05 eV a cell above or below the first in 3 of 78 plain overlayers, and in 33 of 76 rebuilt layers. Those 33 differed by a median 3% of the mean reaction energy (0.04 eV), and four by over 10%. On the same structures and one k-point, VASP differed from our DFT code by a mean 0.7% in both 173 reaction energies (0.01 eV) and 100 removal energies (0.03 eV).", "doubts": ["Some of these results are doubtful; see the notes after them."], "lowest_structure_in_r²SCAN+rVV10": "The added atoms lie on the surface, and break none of its back bonds.", "reaction_energies_eV (negative is downhill)": [{"reaction": "1/2 I₂(g) → I(surface)", "mean_from_the_starting_surface": {"r²SCAN+rVV10": -2.67, "RPBE": -1.9, "rev-vdW-DF2": -2.47}, "methods_on_its_sign": "they agree", "mean_from_2_to_4_in_the_cell": {"r²SCAN+rVV10": -2.7, "RPBE": -1.91, "rev-vdW-DF2": -2.49}}, {"reaction": "I(g) → I(surface)", "mean_from_the_starting_surface": {"r²SCAN+rVV10": -3.71, "RPBE": -2.9, "rev-vdW-DF2": -3.59}, "methods_on_its_sign": "they agree"}, {"reaction": "HI(g) → I(surface) + 1/2 H₂(g)", "mean_from_the_starting_surface": {"r²SCAN+rVV10": -2.62, "RPBE": -1.87, "rev-vdW-DF2": -2.46}, "methods_on_its_sign": "they agree"}], "taking_off_an_atom": {"about": "The energy to take one atom of the surface into the gas, alone or with ligands from within 5 Å. PET-MAD-S ranked up to 12 unlike atoms that have enough within that reach, mostly with only their own and the nearest others, and DFT relaxed what the easiest of those left behind. That had no further search, so each value is an upper bound on its reaction's energy in this cell. A lone atom was taken from a modified site. Bonds and moves are net changes, since a like atom can drop into the hole. Only these products were tried.", "from_this_surface": [{"leaves_as": "Ru(g)", "its_unpaired_electrons_in_r²SCAN+rVV10": 4, "energy_eV": {"r²SCAN+rVV10": 7.88, "RPBE": 7.11, "rev-vdW-DF2": 8.33}, "methods_on_the_sign": "they agree", "bonds_cut": {"Ru–Ru": 8, "Ru–I": 1}, "net_bonds_gained_by_the_rest": {"Ru–I": 3}, "atoms_tried": 1, "largest_move_of_the_rest_Å": 1.78, "doubts": ["Some of these results are doubtful; see the notes after them."], "notes_on_the_results": {"doubts": ["It's magnetic in r²SCAN+rVV10 (12.4 μB over all atoms) but hardly or not at all in RPBE, so that may be r²SCAN's known excess of magnetism."]}}, {"leaves_as": "RuI₃(g)", "its_unpaired_electrons_in_r²SCAN+rVV10": 3, "energy_eV": {"r²SCAN+rVV10": 10.85, "RPBE": 8.08, "rev-vdW-DF2": 10.59}, "methods_on_the_sign": "they agree", "bonds_cut": {"Ru–I": 6, "Ru–Ru": 10}, "net_bonds_gained_by_the_rest": {"Ru–I": 1}, "its_ligands": "It had none of its 3 ligands, and took 3 from other atoms.", "atoms_tried": 1, "largest_move_of_the_rest_Å": 1.44, "doubts": ["Some of these results are doubtful; see the notes after them."], "with_the_rest_in_its_lowest_known_form": {"about": "Another calculation reached a lower structure of the remaining atoms, by taking Ru off the surface with added I (1 in the cell). Getting there from this one may take several hops, which weren't calculated, or only another order of the spins.", "energy_eV": {"r²SCAN+rVV10": 10.39, "RPBE": 7.9, "rev-vdW-DF2": 10.21}, "doubts": ["Some of these results are doubtful; see the notes after them."], "notes_on_the_results": {"doubts": ["It's magnetic in r²SCAN+rVV10 (14.3 μB over all atoms) but hardly or not at all in RPBE, so that may be r²SCAN's known excess of magnetism.", "In r²SCAN+rVV10 the program warned of: unconfirmed state.", "In RPBE the program warned of: unconfirmed state.", "In rev-vdW-DF2 the program warned of: unconfirmed state."]}}, "notes_on_the_results": {"doubts": ["It's magnetic in r²SCAN+rVV10 (12.6 μB over all atoms) but hardly or not at all in RPBE, so that may be r²SCAN's known excess of magnetism."]}}, {"leaves_as": "RuI₄(g)", "its_unpaired_electrons_in_r²SCAN+rVV10": 0, "energy_eV": {"r²SCAN+rVV10": 12.45, "RPBE": 8.86, "rev-vdW-DF2": 11.6}, "methods_on_the_sign": "they agree", "bonds_cut": {"Ru–I": 8, "Ru–Ru": 10}, "its_ligands": "It had none of its 4 ligands, and took 4 from other atoms.", "atoms_tried": 1, "largest_move_of_the_rest_Å": 0.08, "doubts": ["Some of these results are doubtful; see the notes after them."], "with_the_rest_in_its_lowest_known_form": {"about": "Another calculation reached a lower structure of the remaining atoms, by taking Ru off the starting surface. Getting there from this one may take several hops, which weren't calculated, or only another order of the spins.", "energy_eV": {"r²SCAN+rVV10": 11.87, "RPBE": 8.52, "rev-vdW-DF2": 11.13}, "doubts": ["Some of these results are doubtful; see the notes after them."], "notes_on_the_results": {"doubts": ["It's magnetic in r²SCAN+rVV10 (13.0 μB over all atoms) but hardly or not at all in RPBE, so that may be r²SCAN's known excess of magnetism.", "In r²SCAN+rVV10 the program warned of: unconfirmed state.", "In RPBE the program warned of: unconfirmed state.", "In rev-vdW-DF2 the program warned of: unconfirmed state."]}}, "notes_on_the_results": {"doubts": ["It's magnetic in r²SCAN+rVV10 (11.0 μB over all atoms) but hardly or not at all in RPBE, so that may be r²SCAN's known excess of magnetism."]}}], "from_the_starting_surface": [{"leaves_as": "Ru(g)", "its_unpaired_electrons_in_r²SCAN+rVV10": 4, "energy_eV": {"r²SCAN+rVV10": 7.91, "RPBE": 6.92, "rev-vdW-DF2": 8.22}, "methods_on_the_sign": "they agree", "bonds_cut": {"Ru–Ru": 8}, "atoms_tried": 3, "largest_move_of_the_rest_Å": 0.07, "doubts": ["Some of these results are doubtful; see the notes after them."], "notes_on_the_results": {"doubts": ["It's magnetic in r²SCAN+rVV10 (13.0 μB over all atoms) but hardly or not at all in RPBE, so that may be r²SCAN's known excess of magnetism.", "In r²SCAN+rVV10 the program warned of: unconfirmed state.", "In RPBE the program warned of: unconfirmed state.", "In rev-vdW-DF2 the program warned of: unconfirmed state."]}}]}, "the_modified_layer": {"about": "All in r²SCAN+rVV10, as means over each group. For the surface's own atoms, two numbers are the values before and after the modification. Bonds are judged by distance. A back bond joins two of the starting surface's atoms, other than H and terminal groups, and counts as broken once it's 25% longer or another atom has gone into it. ICOHP (more negative for a stronger covalent bond, and not a bond energy) and the bond order ICOBI come from our DFT code's own, still provisional projection, and compare only between bonds of the same elements. Bader's charges are left out where their basins are in doubt. Löwdin's depend on the projection, and show only trends.", "added_atoms": [{"atoms": "4 I, bonded to 2 Ru", "height_over_those_Å": 2.3, "Bader_charge_e": -0.22, "Löwdin_charge_e": -0.07, "I–Ru": {"length_Å": 2.665, "ICOHP_eV": -2.3, "ICOBI": 0.42}}], "lowest_and_highest_added_atom_over_the_starting_top_Å": [2.34, 2.34], "mean_distance_to_the_nearest_like_added_atom_Å": {"I": 4.25}, "the_surface's_atoms": [{"atoms": "8 Ru, bonded to 1 I of the added atoms", "rise_Å": 0.03, "Bader_charge_e": [-0.04, 0.02], "change_of_Löwdin_charge_e": 0.02, "size_of_the_Hirshfeld_moment_μB": [0.75, 0.26], "back_bonds_an_atom": {"before": 8.0, "kept": 8.0}, "kept_back_bonds": {"to": "Ru", "length_Å": [2.627, 2.641], "ICOHP_eV": [-1.64, -1.58], "ICOBI": [0.386, 0.361]}}], "broken_back_bonds_in_the_cell": 0, "the_cell's_net_and_summed_absolute_moments_μB": {"before": [-0.0, 13.8], "after": [0.0, 10.1], "note": "6.9 of that last sum lies on the held atoms at the slab's back, and not in the modified layer."}}, "levels_eV": {"work_function_before_and_after": {"r²SCAN+rVV10": [4.86, 4.78], "RPBE": [4.57, 4.53], "rev-vdW-DF2": [5.01, 4.79]}, "its_change": {"r²SCAN+rVV10": -0.08, "RPBE": -0.04, "rev-vdW-DF2": -0.22}}, "other_structures": {"others_that_r²SCAN+rVV10_relaxed_to_within_0.01_to_0.2_eV_a_cell": 3, "some_with_other_sites_or_bonds (which needn't be the next lowest)": [{"r²SCAN+rVV10_energy_above_this_one_eV_a_cell": 1.6, "added_atoms": "3 I bonded to 3 Ru; 1 I bonded to 4 Ru. Broken bonds of the surface's own: 6. New ones: 2."}]}, "structure": {"about": "Relaxed in r²SCAN+rVV10, in Cartesian Å, and without its 32 deepest atoms.", "cell": [[10.788, 0.0, 0.0], [0.0, 8.504, 0.0], [0.0, 0.0, 27.0]], "added": ["I 1.35 3.19 11.97", "I 1.35 7.45 11.97", "I 6.74 7.44 11.97", "I 6.74 3.19 11.97"], "others": ["Ru 0.01 3.19 9.67", "Ru 0.01 7.44 9.67", "Ru 5.40 7.44 9.67", "Ru 5.40 3.19 9.67", "Ru 8.08 7.44 9.67", "Ru 2.69 7.44 9.67", "Ru 2.69 3.19 9.67", "Ru 8.08 3.19 9.67", "Ru 9.44 1.06 8.94", "Ru 9.44 5.32 8.94", "Ru 4.05 5.31 8.94", "Ru 4.05 1.06 8.94", "Ru 6.74 1.06 8.93", "Ru 6.74 5.31 8.93", "Ru 1.35 1.06 8.93", "Ru 1.35 5.31 8.93", "Ru 6.74 3.19 7.44", "Ru 6.74 7.44 7.44", "Ru 1.35 7.44 7.44", "Ru 1.35 3.19 7.44", "Ru 9.44 3.19 7.40", "Ru 9.44 7.44 7.40", "Ru 4.05 7.44 7.40", "Ru 4.05 3.19 7.40", "Ru 5.40 1.06 6.66", "Ru 5.40 5.31 6.66", "Ru 8.09 1.06 6.66", "Ru 8.09 5.31 6.66", "Ru 0.00 5.31 6.66", "Ru 0.00 1.06 6.66", "Ru 2.70 5.31 6.66", "Ru 2.70 1.06 6.66"]}, "notes_on_the_results": {"doubts": ["It's magnetic in r²SCAN+rVV10 (10.1 μB over all atoms) but hardly or not at all in RPBE, so that may be r²SCAN's known excess of magnetism.", "Of the starting surface: It's magnetic in r²SCAN+rVV10 (13.8 μB over all atoms) but hardly or not at all in RPBE, so that may be r²SCAN's known excess of magnetism."]}, "run_times": ["r²SCAN+rVV10 relaxation of the starting surface in our DFT code, with other functionals' single points (64 atoms): 5,924 s on 16 vCPUs (AMD EPYC).", "r²SCAN+rVV10 relaxations of a gas in our DFT code, with other functionals' single points, 7 runs (1 to 5 atoms): 29 to 4,167 s each on 8 vCPUs (AMD EPYC, Intel Xeon).", "relaxations with the treatment undone, on the learned potential PET-MAD-S (1.6): 20 s on 32 vCPUs (Intel Xeon 6975P-C).", "r²SCAN+rVV10 relaxations of the surfaces that products leave behind, in our DFT code, with other functionals' single points, 2 runs (63 to 67 atoms): 2,002 to 7,960 s each on 32 vCPUs (AMD EPYC).", "basin hopping on the learned potentials PET-MAD-XS and PET-MAD-S (1.6), 2 runs (68 atoms): 564 to 566 s each on 16 vCPUs (AMD EPYC, Intel Xeon).", "r²SCAN+rVV10 relaxations of a coverage's candidates in our DFT code, with other functionals' single points (68 atoms): 15,279 s on 32 vCPUs (AMD EPYC).", "relaxations with a learned potential, and not DFT, 2 runs (68 atoms): 1 to 2 s each on one shared H100."]}